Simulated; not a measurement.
{"formula": "Pr2Co6Al19", "space_group": "C2/m", "property": "orbital make-up of the electronic states", "method": {"name": "r²SCAN, with Löwdin's projections of the states", "program": "our DFT code", "known_error": "In our tests on 61 crystals, our DFT code and VASP agreed within 0.05 eV on a centre and 1 point on a share nine times in ten, but another choice of orbitals often changes a share by 10 to 60% of itself, and typically moves a centre by 0.1 eV, or by 0.3 for an early metal's d and 0.7 for a metal's p."}, "notes": ["Our DFT code projects the states on free atoms' orbitals, made orthogonal by Löwdin's method, and our own script averages over energy, so counts and shares are approximate.", "A shell's centre is the mean energy of the middle 80% of its filled states, over all its element's atoms, and its marks are the means around their 10% and 90% points. Its count includes its share of the bonds, so a formally empty shell has one too.", "Energies are from the Fermi level, and states are counted down to −12 eV, or −17 for Pr 5d and Al 3p. A shell may have gaps between its marks, so its centre is a mean and needn't be a level. Weight in a distant band can pull a mark far out, and the centre too.", "Densities of states are of both spins, and are converged to about 5%, except beside narrow peaks and in dips. Those at the Fermi level are averaged over about 0.1 eV, so beside a steep edge they take in its tail.", "The rest of the states lies in shells that aren't named, such as most elements' outer s, or in no orbital, as between the atoms. Most metals' empty p shells aren't projected on, so their neighbours' counts and shares take in part of that weight.", "The d shell of Pr is wide enough to take in part of the neighbours' states, so its weight in the filled states and at the Fermi level can be too high.", "The remaining notes are on the crystal's structure and ground state.", "Pr is calculated as trivalent, with its 4f electrons held in the core, so their moment and levels are left out. Its PAW file is pslibrary's, regenerated with an added f projector that was set by agreement with VASP."], "structure": {"cell": {"a": 17.526, "b": 12.029, "c": 8.18, "beta": 104.09}, "sites": [["Pr", "4i", 0.2202, 0, 0.227], ["Pr", "4i", 0.2213, 0, 0.7458], ["Co", "4i", 0.0607, 0, 0.4051], ["Co", "4i", 0.0609, 0, 0.9054], ["Co", "8j", 0.1154, 0.3008, 0.6695], ["Co", "8j", 0.12, 0.2998, 0.1878], ["Al", "4g", 0, 0.3296, 0], ["Al", "4i", 0.4136, 0, 0.8145], ["Al", "4i", 0.4198, 0, 0.364], ["Al", "8j", 0.0261, 0.3249, 0.3623], ["Al", "8j", 0.0516, 0.1169, 0.1549], ["Al", "8j", 0.0537, 0.1157, 0.6473], ["Al", "8j", 0.1338, 0.1767, 0.9421], ["Al", "8j", 0.1463, 0.1679, 0.4476], ["Al", "8j", 0.1584, 0.3875, 0.9479], ["Al", "8j", 0.1798, 0.3818, 0.464], ["Al", "8j", 0.2479, 0.2506, 0.7659]], "relaxed_in": "r²SCAN", "starting_structure": "a measured one from the Crystallography Open Database"}, "values": {"filled_shells": {"Pr 5d": {"electrons_per_atom": 2.7, "centre_eV": -2.63, "lower_mark_eV": -6.0, "upper_mark_eV": -0.7}, "Co 3d": {"electrons_per_atom": 8.1, "centre_eV": -2.03, "lower_mark_eV": -3.6, "upper_mark_eV": -0.9}, "Al 3p": {"electrons_per_atom": 2.1, "centre_eV": -3.87, "lower_mark_eV": -8.0, "upper_mark_eV": -1.1}}, "states_at_the_fermi_level_per_eV_per_atom": 0.26, "mean_states_per_eV_per_atom_in_ranges_from_the_fermi_level": {"−1.5 to 0 eV": 0.55, "−0.3 to 0 eV": 0.24, "0 to 0.3 eV": 0.2, "0 to 1.5 eV": 0.34}, "shares_at_the_fermi_level_percent": {"Al 3p": 43, "Co 3d": 33, "Pr 5d": 10, "the rest": 14}, "states_at_the_fermi_level_per_eV_per_atom_of_its_element": {"Pr 5d": 0.35, "Co 3d": 0.38, "Al 3p": 0.16}}, "ground_state": {"method": "r²SCAN", "program": "our DFT code", "energy_above_hull_meV_per_atom": 0, "magnetic_order_without_4f_moments": "none"}, "notes_on_the_results": {"notes": ["Within 1.5 eV of the Fermi level the density of states, per eV and atom and averaged over about 0.1 eV, is highest (1.26) at the lower end of that range. Within 1.5 eV of the Fermi level it is lowest (0.18) at +0.20 eV."]}, "run_times": {"this_property": ["Our DFT code, r²SCAN single point with density of states (54 atoms, 80 k-points, 441-point k-mesh for the density of states): 8.2 min on 16 vCPUs (AMD EPYC)."]}}